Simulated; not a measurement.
{"material": "amorphous SiO₂/largely crystalline HfO₂ with an oxide layer of 50% Gd and 50% Y", "family": "dipole layers between amorphous silica and largely crystalline hafnia", "design": {"dopant": "Y", "codopant": "Gd", "share": 50}, "added_cations_1e14_per_cm2": {"Gd": 3.63, "Y": 3.63}, "method": "Learned potentials made this structure. NEP89 quenched the two films, and PET-MAD relaxed them, and then, with every mass set to 25 u, melted the middle of the stack at 5000 K, held it at 3200 K for 4.5 ps, cooled it to 1400 K in 9 ps and then to 100 K, and relaxed it. r²SCAN in VASP at 420 eV (PAW, Γ point, dipole correction) then relaxed it for up to 12 steps, towards 0.12 eV/Å. Atoms tagged 0 stayed where the potentials put them, and those tagged 2 moved as one body. A threshold shift is the vacuum step of a blank, which is the same stack with a layer of HfO₂, less this stack's. The learned potential is poor for open 4f shells, so it melted Y in place of Gd, and only the DFT relaxation tells the two apart. There Gd is trivalent, with its 4f electrons held in the core, so their levels are left out of the gap. Our DFT code has no PAW file of Eu, Gd or Yb with 4f in the core, so VASP calculated these cells. The undoped ones are our DFT code's.", "check_against_measurements": "This method missed its check: for six elements, differences between mean shifts were 0.32 V off, where 0.25 was allowed and predicting no change gives 0.44. That supports a large change's direction, and not its size. The other quantities are unchecked. Measured with Gd alone, in other stacks: about −0.35 V from a cap of unknown dose, though +0.11 V without the gate's silicon overlayer (Caraveo-Frescas et al., Applied Physics Letters, 2012). Measured with Y alone, in other stacks: −0.14 V for 0.1 nm of its oxide, and −0.22 V for 0.7 nm (Zheng et al., IEEE Transactions on Electron Devices, 2022).", "limits": "There is no silicon channel, gate metal or fixed charge, and the layer was put at the interface by hand. The potentials have no explicit long-range electrostatics. PET-MAD's energies favour large dipoles more than r²SCAN's do, so it probably exaggerates differences between layers. The slab's free faces can set its gap. The melt's height is fixed by an assumed volume for each oxide, which the added thickness mostly repeats.", "note": "This is one small glass. Its step scatters from glass to glass by 0.6 to 1.2 V, depending on the layer, so only the mean of many is a prediction. A state's shares are of its weight inside VASP's PAW spheres, and another division would give other shares.", "zero_of_the_shifts": "The blank only adds HfO₂ to HfO₂, which should shift nothing, yet its vacuum step lies 0.26 ± 0.05 V from that of the stack with no layer, for an unknown cause. So the zero of these shifts is unsure by about that much, and those from the blank were mostly more negative than the measured ones.", "threshold_shift_of_all_cells_V": {"mean": -0.5, "standard_error": 0.072, "cells": 128, "mean_from_the_stack_with_no_layer": -0.236}, "r2SCAN": {"vacuum_step_hafnia_less_silica_eV": -1.588, "slab_gap_eV": 4.363, "highest_filled_state_shares": {"O": 0.92, "Si": 0.0, "Hf": 0.06, "Y": 0.01, "Gd": 0.01}, "lowest_empty_state_shares": {"O": 0.18, "Si": 0.0, "Hf": 0.67, "Y": 0.03, "Gd": 0.11}, "threshold_shift_V": -0.336, "largest_force_left_eV_per_angstrom": 0.088, "dopants": {"Gd": {"effective_coordination_number": 5.59, "oxygen_bond_angstrom": 2.283, "share_of_its_oxygens_on_Si": 0.15, "share_of_its_oxygens_on_Hf": 0.85}, "Y": {"effective_coordination_number": 4.78, "oxygen_bond_angstrom": 2.215, "share_of_its_oxygens_on_Si": 0.39, "share_of_its_oxygens_on_Hf": 0.61}}, "Si_O_Si_bridges": 44, "oxygens_on_one_Si": 8, "O_O_bonds": 0}, "structure_from_the_learned_potentials": {"cell_angstrom": [10.5, 10.5, 29.0], "elements": "O O O O O Si O Si O O O O Si O Si O Si O Si O O O O Si O Si Si Si O Si O O O Si O Si Si O Si Si O O Si O O Si O Si O O O O O O O Si Si O O O O Si O O O O O O Si O O Si O O O O Hf O Hf Hf Hf Hf O O O O O O O Hf O O O O O O Hf O Hf Hf O O O O O O Hf O O O O Hf O Hf O O O Hf O Hf O O O O Hf O O O O O Hf Hf Hf O O Hf Hf O O Hf O Hf Hf Hf O O Y O O Gd O O O O Gd Gd Y O O Y Y O Gd O", "tags": "11101000101010011001111111101001000111111101001000110011101000000100001011211122222121222121112122121111212211212121222222112212221211111211211211111111111111111111", "positions_angstrom": [[4.933, 1.112, 10.467], [2.057, 7.768, 9.648], [5.986, 5.819, 11.268], [7.817, 4.798, 7.86], [0.286, 3.957, 11.958], [1.522, 1.25, 6.11], [5.402, 3.393, 7.604], [4.64, 0.647, 6.241], [5.218, 2.019, 12.771], [2.52, 8.545, 5.29], [4.177, 4.633, 9.667], [1.077, 5.396, 6.59], [5.075, 0.056, 9.266], [9.558, 6.74, 7.822], [8.636, 4.002, 6.704], [9.112, 1.154, 8.957], [2.012, 7.273, 11.162], [3.071, 0.876, 5.996], [10.462, 2.067, 8.463], [6.151, 8.801, 14.794], [1.947, 6.633, 14.026], [7.801, 6.79, 9.813], [3.476, 2.945, 14.411], [10.061, 5.224, 11.276], [0.248, 1.321, 12.255], [1.858, 8.213, 13.838], [6.837, 9.087, 13.329], [1.106, 8.886, 6.007], [8.661, 5.666, 12.034], [4.436, 5.568, 5.608], [0.708, 10.421, 5.547], [0.71, 2.515, 9.845], [4.964, 9.688, 5.607], [10.241, 6.297, 6.402], [1.336, 2.779, 5.504], [5.928, 1.015, 11.739], [4.46, 5.326, 11.124], [7.447, 1.275, 11.16], [3.81, 2.877, 12.859], [8.094, 0.286, 9.949], [3.413, 6.523, 11.384], [9.625, 4.945, 9.74], [2.011, 4.146, 6.136], [8.972, 9.642, 10.634], [1.316, 8.785, 7.634], [4.153, 4.334, 8.088], [2.547, 2.472, 11.89], [5.995, 3.208, 6.079], [0.04, 7.7, 5.624], [4.352, 5.691, 7.229], [0.628, 6.449, 11.354], [5.881, 10.034, 12.426], [7.597, 3.036, 5.974], [9.241, 5.176, 5.735], [3.61, 9.785, 9.435], [0.958, 2.521, 11.478], [7.414, 6.548, 11.392], [9.753, 3.099, 7.445], [7.241, 7.794, 12.414], [5.626, 4.54, 5.214], [3.855, 8.33, 7.529], [4.02, 8.399, 5.899], [4.667, 7.1, 5.163], [5.421, 1.825, 5.475], [1.115, 1.322, 7.655], [6.678, 10.096, 9.338], [2.792, 3.655, 7.49], [5.012, 0.698, 7.825], [2.661, 8.774, 8.551], [3.067, 4.83, 5.094], [4.254, 4.34, 12.346], [8.626, 5.834, 8.79], [9.355, 8.763, 16.85], [5.754, 2.89, 19.901], [2.2, 1.915, 23.904], [2.144, 5.534, 20.227], [3.983, 9.229, 19.754], [5.702, 0.149, 20.143], [7.45, 8.313, 23.477], [2.198, 5.726, 22.382], [0.449, 8.314, 23.48], [0.45, 3.062, 23.479], [7.45, 6.84, 22.089], [9.223, 0.197, 20.275], [0.449, 9.564, 21.895], [0.424, 0.063, 18.346], [0.45, 1.591, 22.09], [5.7, 7.168, 23.903], [0.45, 4.314, 21.897], [5.677, 6.49, 18.272], [9.197, 9.607, 23.85], [7.127, 7.957, 17.967], [2.187, 3.049, 19.874], [1.321, 7.492, 16.784], [9.198, 1.915, 23.903], [9.216, 2.883, 19.952], [3.95, 8.313, 23.48], [7.448, 1.59, 22.089], [5.77, 1.379, 18.373], [5.699, 5.726, 22.381], [7.643, 5.436, 18.274], [1.721, 4.255, 16.194], [7.52, 2.729, 17.967], [9.26, 8.182, 19.65], [2.199, 7.166, 23.906], [2.096, 8.202, 19.588], [5.698, 0.477, 22.379], [9.199, 7.166, 23.905], [4.144, 2.679, 17.951], [4.026, 10.492, 18.187], [3.947, 4.312, 21.898], [0.406, 9.367, 19.91], [7.449, 9.564, 21.893], [2.197, 6.631, 18.356], [3.947, 9.563, 21.896], [3.759, 5.306, 18.2], [2.197, 9.608, 23.854], [2.198, 0.478, 22.38], [0.45, 6.841, 22.09], [9.199, 0.478, 22.378], [5.699, 1.917, 23.904], [5.698, 4.358, 23.856], [5.727, 5.297, 16.475], [9.18, 5.361, 20.349], [7.449, 3.062, 23.48], [3.949, 1.59, 22.09], [0.278, 2.8, 18.016], [3.949, 6.839, 22.093], [7.447, 4.313, 21.896], [2.196, 4.357, 23.856], [7.529, 4.062, 19.798], [9.2, 5.727, 22.38], [7.371, 9.187, 19.767], [5.869, 0.646, 16.441], [5.675, 5.428, 20.076], [0.476, 2.595, 16.033], [3.976, 3.989, 19.776], [9.199, 4.356, 23.853], [2.249, 0.118, 20.291], [9.214, 1.411, 18.529], [5.7, 9.608, 23.853], [0.38, 4.247, 19.771], [9.06, 7.055, 17.854], [3.949, 3.062, 23.481], [9.463, 1.1, 16.359], [2.809, 9.11, 14.803], [3.889, 4.016, 16.176], [5.643, 8.084, 19.971], [4.112, 7.852, 17.839], [0.756, 9.613, 16.226], [7.564, 0.129, 18.336], [0.29, 5.733, 18.33], [0.349, 8.78, 14.213], [8.911, 6.209, 16.064], [2.272, 1.411, 18.46], [7.775, 4.412, 16.29], [10.006, 9.89, 12.429], [1.885, 8.552, 12.198], [8.199, 9.891, 13.764], [7.802, 10.047, 16.031], [0.455, 5.804, 15.333], [1.827, 1.101, 16.246], [4.469, 9.451, 16.117], [9.659, 3.831, 15.208]]}, "structure_after_r2SCAN": {"cell_angstrom": [10.5, 10.5, 29.0], "elements": "O O O O O Si O Si O O O O Si O Si O Si O Si O O O O Si O Si Si Si O Si O O O Si O Si Si O Si Si O O Si O O Si O Si O O O O O O O Si Si O O O O Si O O O O O O Si O O Si O O O O Hf O Hf Hf Hf Hf O O O O O O O Hf O O O O O O Hf O Hf Hf O O O O O O Hf O O O O Hf O Hf O O O Hf O Hf O O O O Hf O O O O O Hf Hf Hf O O Hf Hf O O Hf O Hf Hf Hf O O Y O O Gd O O O O Gd Gd Y O O Y Y O Gd O", "tags": "11101000101010011001111111101001000111111101001000110011101000000100001011211122222121222121112122121111212211212121222222112212221211111211211211111111111111111111", "positions_angstrom": [[4.929, 1.161, 10.437], [2.109, 7.728, 9.628], [6.099, 5.592, 11.336], [7.817, 4.798, 7.86], [0.212, 3.854, 11.978], [1.522, 1.25, 6.11], [5.402, 3.393, 7.604], [4.64, 0.647, 6.241], [5.241, 2.057, 12.735], [2.52, 8.545, 5.29], [4.197, 4.617, 9.671], [1.077, 5.396, 6.59], [5.053, 0.069, 9.265], [9.558, 6.74, 7.822], [8.636, 4.002, 6.704], [9.108, 1.148, 8.948], [2.128, 7.192, 11.125], [3.071, 0.876, 5.996], [10.462, 2.067, 8.463], [6.026, 8.709, 14.687], [1.827, 6.422, 13.996], [7.765, 6.761, 9.803], [3.417, 2.807, 14.368], [10.125, 5.17, 11.248], [0.23, 1.218, 12.224], [1.73, 8.0, 13.801], [6.744, 9.043, 13.256], [1.106, 8.886, 6.007], [8.783, 5.759, 12.018], [4.436, 5.568, 5.608], [0.708, 10.421, 5.547], [0.698, 2.499, 9.848], [4.964, 9.688, 5.607], [10.241, 6.297, 6.402], [1.336, 2.779, 5.504], [5.926, 1.031, 11.704], [4.525, 5.273, 11.134], [7.455, 1.264, 11.15], [3.774, 2.827, 12.822], [8.08, 0.279, 9.922], [3.604, 6.584, 11.346], [9.621, 4.928, 9.73], [2.011, 4.146, 6.136], [8.936, 9.602, 10.59], [1.316, 8.785, 7.634], [4.153, 4.334, 8.088], [2.521, 2.4, 11.854], [5.995, 3.208, 6.079], [0.04, 7.7, 5.624], [4.352, 5.691, 7.229], [0.823, 6.252, 11.267], [5.832, 10.035, 12.356], [7.597, 3.036, 5.974], [9.241, 5.176, 5.735], [3.587, 9.804, 9.435], [0.928, 2.446, 11.475], [7.438, 6.494, 11.384], [9.753, 3.099, 7.445], [7.145, 7.758, 12.341], [5.626, 4.54, 5.214], [3.855, 8.33, 7.529], [4.02, 8.399, 5.899], [4.667, 7.1, 5.163], [5.421, 1.825, 5.475], [1.115, 1.322, 7.655], [6.65, 10.096, 9.347], [2.792, 3.655, 7.49], [5.012, 0.698, 7.825], [2.661, 8.774, 8.551], [3.067, 4.83, 5.094], [4.133, 4.324, 12.346], [8.626, 5.834, 8.79], [9.096, 8.542, 16.743], [5.557, 2.62, 19.876], [1.996, 1.596, 23.839], [1.926, 5.272, 20.172], [3.777, 8.941, 19.696], [5.511, -0.14, 20.102], [7.246, 7.993, 23.412], [1.994, 5.407, 22.317], [0.246, 7.994, 23.414], [0.246, 2.743, 23.414], [7.246, 6.52, 22.024], [9.027, -0.082, 20.226], [0.245, 9.245, 21.83], [0.2, -0.191, 18.297], [0.246, 1.272, 22.024], [5.497, 6.848, 23.838], [0.246, 3.995, 21.831], [5.481, 6.245, 18.253], [8.994, 9.287, 23.785], [6.916, 7.708, 17.923], [2.0, 2.812, 19.836], [1.043, 7.229, 16.762], [8.995, 1.596, 23.838], [9.005, 2.612, 19.921], [3.746, 7.993, 23.415], [7.245, 1.271, 22.024], [5.583, 1.135, 18.367], [5.495, 5.407, 22.316], [7.449, 5.205, 18.223], [1.521, 4.05, 16.177], [7.32, 2.491, 17.958], [9.065, 7.937, 19.54], [1.995, 6.847, 23.84], [1.874, 7.938, 19.507], [5.494, 0.158, 22.314], [8.995, 6.846, 23.839], [3.97, 2.456, 17.935], [3.86, 10.242, 18.164], [3.743, 3.993, 21.833], [0.203, 9.1, 19.851], [7.245, 9.244, 21.828], [1.958, 6.353, 18.318], [3.744, 9.243, 21.831], [3.56, 5.077, 18.182], [1.993, 9.288, 23.788], [1.995, 0.158, 22.315], [0.246, 6.521, 22.025], [8.996, 0.158, 22.313], [5.495, 1.597, 23.839], [5.495, 4.039, 23.79], [5.512, 5.103, 16.454], [8.969, 5.072, 20.298], [7.245, 2.743, 23.414], [3.746, 1.271, 22.025], [0.071, 2.574, 18.008], [3.745, 6.52, 22.028], [7.243, 3.994, 21.831], [1.992, 4.038, 23.791], [7.334, 3.806, 19.739], [8.996, 5.407, 22.315], [7.168, 8.922, 19.706], [5.68, 0.483, 16.422], [5.486, 5.148, 20.028], [0.272, 2.403, 16.025], [3.787, 3.73, 19.725], [8.995, 4.036, 23.788], [2.042, -0.181, 20.238], [9.017, 1.164, 18.51], [5.496, 9.289, 23.787], [0.17, 3.98, 19.719], [8.844, 6.831, 17.757], [3.746, 2.742, 23.415], [9.262, 0.927, 16.347], [2.611, 8.897, 14.83], [3.697, 3.821, 16.175], [5.444, 7.815, 19.919], [3.907, 7.603, 17.822], [0.54, 9.382, 16.161], [7.368, -0.108, 18.303], [0.066, 5.481, 18.314], [0.192, 8.532, 14.096], [8.725, 5.954, 15.997], [2.075, 1.167, 18.416], [7.545, 4.152, 16.214], [9.914, 9.815, 12.406], [1.906, 8.416, 12.201], [8.106, 9.832, 13.724], [7.616, 9.931, 15.977], [0.262, 5.568, 15.228], [1.61, 0.921, 16.176], [4.326, 9.198, 16.104], [9.5, 3.608, 15.13]]}, "run_times": ["melt and quench of 2 cells with the learned potential PET-MAD, 64 runs (164 atoms): 1,919 to 4,267 s each on 4 vCPUs (AMD EPYC, Intel Xeon).", "r²SCAN relaxation in VASP, 128 runs (164 atoms): 941 to 3,904 s each on 16 vCPUs (AMD EPYC, Intel Xeon).", "HSE06 single point in VASP, 4 runs (164 atoms): 1,253 to 2,311 s each on 16 vCPUs (AMD EPYC, Intel Xeon)."]}